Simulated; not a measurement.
{"material": "a (100) superlattice of rutile TiO₂ and GeO₂, with 2 and 2 planes of cations in turn, stress-free", "wanted": "its permittivity, soft modes and gap, as a capacitor's dielectric", "series": ["a (100) superlattice of rutile TiO₂ and another oxide, with 2 and 2 planes of cations in turn, stress-free: that oxide changes", "a (hkl) superlattice of rutile TiO₂ and GeO₂, with 2 and 2 planes of cations in turn, stress-free: the layers' plane changes", "a (100) superlattice of rutile TiO₂ and GeO₂, stress-free: the number of planes of each changes"], "method": "Plane-wave PAW DFT in VASP 6.6.1 (a patched build, r10 and r13), at 0 K and without spin, in a neutral periodic cell, Ti₄Ge₄O₁₆. It has a cutoff of 600 eV, mostly the GW potentials, a correction for Pulay stress, and 12 k-points, moved a quarter of a step off Γ. The learned potential PET-MAD searched for distortions from 34 shaken starts, and PBEsol relaxed its lowest minimum. Each functional relaxed the atoms and the lattice itself, and went on downhill wherever a vibration at Γ was unstable, alone or with a strain, whose stiffness was taken from the learned potential. So only distortions with this cell's period were tried. Force constants are by central differences: along all 69 directions in PBEsol, and along the soft and polar ones (10 in r²SCAN+rVV10 and 9 in the LDA) in the others, with PBEsol's between the rest. Optical permittivities and Born charges are by perturbation theory, which VASP doesn't have for meta-GGAs. So each permittivity that is labelled r²SCAN+rVV10 has that functional's structure and forces, but PBEsol's optical part and Born charges on that structure. For fields of 1 MV/cm, the atoms are relaxed at fixed strain under the field's forces on their zero-field Born charges, with the symmetry that the field leaves. Gaps are on a finer mesh through Γ. A hybrid's is for the r²SCAN+rVV10 structure, as PBEsol's gap there plus the hybrid's change from it on a coarse mesh. The dielectric-dependent hybrid is PBE0 with its share of exact exchange set to 1 over PBEsol's mean optical permittivity there. In r²SCAN+rVV10 the force on an atom of Ge has a numerical ripple as it crosses the real-space grid. That was measured by sliding the whole crystal rigidly, at one k-point, and taken off the force constants, though some of it remains in the structure and in the values in a field. ", "definitions": "Permittivities are relative and at fixed strain, for one domain with classical ions at 0 K, and have no part from moving walls, hopping defects or carriers. a, b and c are the conventional axes of the ideal rutile structure, as this cell deforms them. Where it shears them, values along a, b and c are along the three perpendicular directions that lie nearest to them. A mean is a third of the trace. A numerical range is for every force constant being 0.1 eV/Å² stiffer or softer, and a permittivity is given as over a value where a direction that carries a dipole is too flat to resolve. The permittivity between two fields is the change in electric displacement over the change in field, each applied to the relaxed cell. An axis's soft mode is the lowest transverse vibration that gives at least a tenth of the ions' permittivity along it, or else the one that gives most. Where several give about a tenth, a slight change in the forces can change which that is. A negative frequency is an imaginary one. A polar distortion is one that allows a polarisation which the ions on their ideal sites wouldn't, and may be only a dopant's off-centring. Shifts are from the nearest ideal sites, less the anions' mean shift. Their polarisation has no part from the electrons, and includes that of the atoms that move around a dopant or vacancy, which isn't ferroelectricity. Space groups hold within 0.012 Å, and coordinations are Hoppe's effective ones. A cell's framework is the bonds of the cations on Ti's sites, up to 1.3 times each one's mean length. The cell counts as its phase while it keeps most of the ideal framework's bonds, gains few others, and keeps roughly its shape, so it may be tilted, distorted, or rebuilt around a dopant.", "known_errors": ["Against measurements, where the first method is judged by marks that were set beforehand. In these checks alone, a cell with any polar distortion counts as having a 1/ε of 0, since none of the measured crystals is ferroelectric.", "1/ε of rutile, anatase, SnO₂ and GeO₂ at room temperature, in r²SCAN+rVV10, PBEsol and the LDA: 7 values are off by a mean 27%, 31% and 21%, or with signs −23%, −31% and −19% (mark 20%). That misses.", "1/ε of rutile, titanates and BaZrO₃ under 50 K, in r²SCAN+rVV10, PBEsol and the LDA: 6 values are off by a mean 32%, 49% and 31%, or with signs −27%, −49% and −2.7% (mark 20%). That misses.", "1/ε between undoped oxides or their axes, in r²SCAN+rVV10, PBEsol and the LDA: 20 changes are off by 23%, 24% and 26% of their mean size (mark 50%); the sign is right in 20, 20 and 20 of 20 (mark 80%). That passes. Scored again afterwards, with each polar cell's own permittivity: 20 changes are off by 24%, 26% and 26% of their mean size; the sign is right in 20, 19 and 20 of 20.", "SrTiO₃'s permittivity between ±1 MV/cm at room temperature, from a fit that is probably extrapolated, and which of two directions in rutile a field lowers more, in r²SCAN+rVV10, PBEsol and the LDA: 1 value is off by 39%, 54% and 17%, or with signs 39%, 54% and 17% (mark 30%); the sign is right in 1, 1 and 1 of 1 (mark 100%). That misses.", "Undoped oxides' soft modes at room temperature, in r²SCAN+rVV10, PBEsol and the LDA: 11 values are off by a mean 17%, 27% and 15%, or with signs −14%, −27% and −9% (mark 15%). That misses.", "Undoped oxides' lattice constants at room temperature, in r²SCAN+rVV10, PBEsol and the LDA: 12 values are off by a mean 0.2%, 0.3% and 1.2%, or with signs −0.2%, −0.3% and −1.2% (mark 0.5%). That passes.", "Undoped oxides' optical permittivity, which for the first method is PBEsol's on its structure, in r²SCAN+rVV10, PBEsol and the LDA: 7 values are off by a mean 15%, 16% and 15%, or with signs 15%, 16% and 15% (mark 10%). That misses.", "Undoped oxides' gaps, mostly optical ones, in HSE06, the dielectric-dependent hybrid, r²SCAN+rVV10, PBEsol and the LDA: 18 values are off by a mean 8%, 6%, 29%, 42% and 40%, or with signs −2.6%, 3.0%, −29%, −42% and −40% (mark 10%); 11 changes are off by 38%, 20%, 38%, 48% and 43% of their mean size (mark 50%); the sign is right in 10, 11, 10, 9 and 10 of 11 (mark 80%). That passes.", "No superlattice has a check against measurements.", "Undoped rutile TiO₂ is much too soft here. Its permittivity in r²SCAN+rVV10 is about 270 along a and 440 along c, against a measured 90 and 167 at room temperature, and 115 and 251 at 4 K (Samara and Peercy). So it probably turns polar too readily with strain or dopants. In PBEsol even the stress-free crystal distorts, by its vibration at (½, ½, ¼), which the real one doesn't.", "A ferroelectric cell's permittivity is that of one frozen domain. So a dopant or strain that makes it more polar can lower it here, and yet raise it at room temperature, by bringing the Curie point nearer. No such permittivity has a check against measurements.", "A finer k-mesh moved a soft mode's force constant by up to 0.1 eV/Å² in rutile, anatase and SrTiO₃, which is about 3% of a permittivity of 100, and 30% of one of 1,000. Equivalent axes can differ by as much. Four cases were repeated whole on finer meshes, which moved their gaps by under 1%.", "In the first 63 repeats in Quantum ESPRESSO, with other potentials, PBEsol's 1/ε differed by a median 3%. Soft crystals differed more: KTaO₃'s permittivity was about 330 here and 2,500 there, and BaO's 109 and 75.", "The learned potential slightly favours polar forms. Of the first 135 cells that were searched again from another seed, two ended lower, by 1 and 4 meV per formula unit. "], "static_permittivity_normal_to_the_layers": {"r²SCAN+rVV10": 25.4, "PBEsol": 28.2, "LDA": 25.3}, "static_permittivity_along_a_b_c": {"r²SCAN+rVV10": [25.4, 30.8, 96.4], "PBEsol": [28.2, 34.6, 146], "LDA": [25.3, 30.7, 94.9]}, "mean_static_permittivity": {"r²SCAN+rVV10": 50.9, "PBEsol": 69.7, "LDA": 50.3}, "optical_permittivity_along_a_b_c": {"PBEsol on the r²SCAN+rVV10 structure": [5.49, 5.55, 6.8], "PBEsol": [5.49, 5.54, 6.81], "LDA": [5.43, 5.53, 6.76]}, "normal to the layers": {"static_permittivity's_numerical_range": {"r²SCAN+rVV10": [25.2, 25.6], "PBEsol": [27.9, 28.5], "LDA": [25.1, 25.5]}, "permittivity_between_fields_of_±1_MV_per_cm": {"r²SCAN+rVV10": 25.7, "PBEsol": 28.2, "LDA": 25.3}, "polarisation_gained_in_each_field_uC_per_cm2": {"r²SCAN+rVV10": [2.19, 2.19], "PBEsol": [2.41, 2.41], "LDA": [2.15, 2.15]}, "energy_stored_in_each_field_J_per_cm3": {"r²SCAN+rVV10": [1.09, 1.09], "PBEsol": [1.19, 1.19], "LDA": [1.07, 1.07]}}, "soft_mode_along_a_b_c_per_cm": {"r²SCAN+rVV10": [273, 237, 113], "PBEsol": [255, 222, 95], "LDA": [269, 238, 114]}, "its_share_of_the_ions'_permittivity": {"r²SCAN+rVV10": [0.65, 0.53, 0.62], "PBEsol": [0.72, 0.55, 0.73], "LDA": [0.59, 0.5, 0.58]}, "the_cell's_lowest_and_highest_optical_vibration_per_cm": {"PBEsol": [95, 803]}, "gap_eV": {"r²SCAN+rVV10": 2.09, "PBEsol": 1.64, "LDA": 1.66, "HSE06": 3.34, "dielectric-dependent hybrid": 3.28}, "dielectric-dependent_hybrid's_share_of_exact_exchange": 0.168, "space_group": {"r²SCAN+rVV10": "Pmn2_1, whose arrangement is itself polar", "PBEsol": "Pmn2_1, whose arrangement is itself polar", "LDA": "Pmn2_1, whose arrangement is itself polar"}, "a_b_c_A": {"r²SCAN+rVV10": [4.507, 4.497, 2.908], "PBEsol": [4.521, 4.515, 2.906], "LDA": [4.48, 4.473, 2.887]}, "angles_deg": {"r²SCAN+rVV10": [90.0, 90.0, 90.0], "PBEsol": [90.0, 90.0, 90.0], "LDA": [90.0, 90.0, 90.0]}, "volume_per_formula_unit_A3": {"r²SCAN+rVV10": 29.47, "PBEsol": 29.66, "LDA": 28.93}, "mean_polar_shift_of_Ti_along_a_b_c_A": {"r²SCAN+rVV10": [0.0, -0.03, 0.0], "PBEsol": [0.0, -0.035, 0.0], "LDA": [0.0, -0.032, 0.0]}, "polarisation_of_the_ions'_shifts_by_formal_charges_uC_per_cm2": {"r²SCAN+rVV10": 5.3, "PBEsol": 6.2, "LDA": 5.6}, "what_explains_them_in_r²SCAN+rVV10": {"by_element": {"Ti": {"mean_bond_A": 1.944, "shortest_bond_A": 1.91, "coordination": 5.9, "largest_shift_A": 0.06, "mean_PBEsol_born_charge_along_a_b_c_e": [4.75, 5.28, 7.66]}, "Ge": {"mean_bond_A": 1.896, "shortest_bond_A": 1.889, "coordination": 6.0, "largest_shift_A": 0.05, "mean_PBEsol_born_charge_along_a_b_c_e": [5.1, 4.62, 4.45]}, "O": {"largest_shift_A": 0.07, "mean_PBEsol_born_charge_along_a_b_c_e": [-2.46, -2.48, -3.03]}}, "framework's_bonds": {"ideal": 48, "lost": 0, "new": 0}, "valence_edge": {"over_the_mean_potential_at_the_oxygen_cores_eV": 123.0, "elements'_shares": {"O": 0.99}}, "conduction_edge": {"over_the_mean_potential_at_the_oxygen_cores_eV": 125.09, "elements'_shares": {"Ti": 0.79, "Ge": 0.11, "O": 0.1}}}, "changes": {"from": "rutile TiO₂, stress-free", "1000 over the mean static permittivity": {"r²SCAN+rVV10": 16.6, "PBEsol": 12.3, "LDA": 15.8, "methods_agree_on_the_sign": "yes"}, "the gap, in eV": {"r²SCAN+rVV10": -0.12, "PBEsol": -0.23, "LDA": -0.18, "HSE06": -0.06, "dielectric-dependent hybrid": 0.28, "methods_agree_on_the_sign": "no"}}, "r²SCAN+rVV10_structure": {"cell_A": [[0.0, 4.497, 0.0], [0.0, 0.0, 5.816], [9.014, 0.0, 0.0]], "fractional_positions": {"Ti": "0.9952 0.0000 0.9943; 0.4952 0.2500 0.2557; 0.9952 0.5000 0.9943; 0.4952 0.7500 0.2557", "Ge": "0.9976 0.0000 0.5051; 0.4976 0.2500 0.7449; 0.9976 0.5000 0.5051; 0.4976 0.7500 0.7449", "O": "0.3043 0.0000 0.1567; 0.7049 0.0000 0.3547; 0.8043 0.2500 0.0933; 0.1897 0.2500 0.4097; 0.3043 0.5000 0.1567; 0.7049 0.5000 0.3547; 0.8043 0.7500 0.0933; 0.1897 0.7500 0.4097; 0.3082 0.0000 0.6484; 0.6897 0.0000 0.8403; 0.8082 0.2500 0.6016; 0.2049 0.2500 0.8953; 0.3082 0.5000 0.6484; 0.6897 0.5000 0.8403; 0.8082 0.7500 0.6016; 0.2049 0.7500 0.8953"}}, "run_times": ["a search with the learned potential PET-MAD, 3 runs (24 atoms): 45 to 63 s each on 16 vCPUs (AMD EPYC, Intel Xeon).", "PBEsol relaxation in VASP, 8 runs (24 atoms): 178 to 577 s each on 16 vCPUs (AMD EPYC, Intel Xeon).", "PBEsol forces on displaced atoms in VASP, 11 runs (24 atoms): 512 to 931 s each on 16 vCPUs (AMD EPYC, Intel Xeon).", "r²SCAN+rVV10 relaxation in VASP, 6 runs (24 atoms): 648 to 1,492 s each on 16 vCPUs (AMD EPYC, Intel Xeon).", "PBEsol permittivity and Born charges by perturbation theory in VASP, 4 runs (24 atoms): 937 to 1,226 s each on 16 vCPUs (AMD EPYC, Intel Xeon).", "r²SCAN+rVV10 forces on displaced atoms in VASP, 7 runs (24 atoms): 570 to 924 s each on 16 vCPUs (AMD EPYC, Intel Xeon).", "r²SCAN+rVV10 forces on a crystal that slides across the grid in VASP, 5 runs (24 atoms): 154 to 357 s each on 16 vCPUs (AMD EPYC, Intel Xeon).", "r²SCAN+rVV10 relaxation under constant forces in VASP (24 atoms): 756 s on 16 vCPUs (Intel Xeon).", "r²SCAN+rVV10 levels on a fine mesh in VASP (24 atoms): 786 s on 16 vCPUs (AMD EPYC).", "PBEsol relaxation under constant forces in VASP (24 atoms): 227 s on 16 vCPUs (AMD EPYC).", "PBEsol levels on a fine mesh in VASP, 4 runs (24 atoms): 126 to 489 s each on 16 vCPUs (AMD EPYC, Intel Xeon).", "LDA relaxation in VASP, 3 runs (24 atoms): 311 to 877 s each on 16 vCPUs (AMD EPYC).", "LDA forces on displaced atoms in VASP, 3 runs (24 atoms): 286 to 608 s each on 16 vCPUs (AMD EPYC, Intel Xeon).", "LDA permittivity and Born charges by perturbation theory in VASP (24 atoms): 911 s on 16 vCPUs (AMD EPYC).", "LDA relaxation under constant forces in VASP (24 atoms): 144 s on 16 vCPUs (AMD EPYC).", "LDA levels on a fine mesh in VASP (24 atoms): 298 s on 16 vCPUs (AMD EPYC).", "HSE06 single point in VASP, 3 runs (24 atoms): 557 to 671 s each on 32 vCPUs (AMD EPYC, Intel Xeon).", "dielectric-dependent hybrid single point in VASP (24 atoms): 851 s on 32 vCPUs (AMD EPYC)."]}